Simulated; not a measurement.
{"formula": "NaLiTi3O7", "space_group": "Fmmm", "property": "band gap", "method": {"name": "HSE06, without phonons or spin–orbit coupling, but for the values that name the coupling", "program": "dft"}, "notes": ["Coordinates of k are in the reciprocal axes of the conventional cell."], "values": {"band_gap_eV": 4.3, "gap_type": "indirect", "valence_top_at": "zone-boundary point k = (0, 1, 0)", "conduction_bottom_at": "Γ", "least_direct_gap_eV": 4.46, "least_direct_gap_at": "Γ", "band_gap_with_spin_orbit_eV": 4.3}, "structure": {"cell": {"a": 5.714, "b": 11.212, "c": 16.467}, "sites": [["Na", "8h", 0, 0.1296, 0], ["Li", "8i", 0, 0, 0.1833], ["Ti", "8f", 0.25, 0.25, 0.25], ["Ti", "16m", 0, 0.1272, 0.3913], ["O", "8h", 0, 0.3334, 0], ["O", "16j", 0.25, 0.25, 0.1317], ["O", "16m", 0, 0.134, 0.2638], ["O", "16n", 0.2238, 0, 0.3938]], "relaxed_in": "r²SCAN", "starting_structure": "a calculated one from the Materials Project"}, "ground_state": {"method": "r²SCAN", "program": "dft", "energy_above_hull_meV_per_atom": 0, "band_gap_eV": 3.14, "magnetic_order": "none"}, "notes_on_the_results": {"notes": ["Spin–orbit coupling doesn't change the gap in r²SCAN on this structure, and so is taken not to change HSE06's."], "on_the_method": {"known_error": "In our tests on 35 oxides of early transition metals to which it gave over 4 eV, HSE06's gap was always wider than the measured one, mostly an edge of absorption, by 1.0 eV on average."}}, "run_times": {"this_property": ["HSE06 single point with band energies (24 atoms, 24 k-points, bands at 2 k-points): 16 s on 16 vCPUs (AMD EPYC).", "r²SCAN+SOC single point with band energies (24 atoms, 32 k-points, with a search for the band edges over many further k-points): 14 s on 16 vCPUs (AMD EPYC).", "Together these used 8.0 vCPU-minutes.", "Of these, the runs added for a study of the band edges with spin–orbit coupling (methods run: r²SCAN+SOC) used 3.7 vCPU-minutes.", "A calculation may also rest on runs that weren't added for it."]}}